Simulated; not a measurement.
{"formula": "MnFeB", "space_group": "P-1", "property": "electric field gradients and quadrupole couplings", "method": {"name": "r²SCAN", "program": "dft", "known_error": "In our tests on 74 crystals, none a known magnet or with a U, 83 quadrupole couplings lay typically 10% from the measured ones, but small ones can be far off, and in four salts with nearly degenerate d orbitals Fe's Mössbauer splittings were mostly 1.6 to 3 times too large."}, "notes": ["The gradients are for atoms at rest. Vzz is the tensor's principal value of largest size. A coupling is the size of eQVzz/h, for the isotope's tabulated quadrupole moment Q (Stone, IAEA, INDC(NDS)-0833, 2021).", "The gradients are those of the magnetic state, whose order, uneven filling of the orbitals or slight distortion can give a site a gradient or an asymmetry that the structure's symmetry forbids. Where it makes a site's atoms differ, the largest is given. An NQR line leaves out the hyperfine field of that order, which would split it.", "The remaining notes are on the crystal's structure and ground state.", "The crystal's structure is within 0.1 Å of space group C2/m.", "r²SCAN puts the magnetic metals Cr, Fe and Co too low in energy beside many of their compounds, so one that has been made can seem unstable, most of all where that element is among its competing phases.", "r²SCAN can give a metal moments that are too large, or that the real one lacks, and can choose the wrong order."], "caution": "Some of these results are doubtful; see the notes after them.", "values": {"sites": {"Mn": {"Vzz_1e21_V_per_m2": 2.15, "asymmetry": 0.81, "isotope": "55Mn", "quadrupole_coupling_size_MHz": 17.2, "highest_NQR_line_MHz": 4.69}, "Fe": {"Vzz_1e21_V_per_m2": 1.56, "asymmetry": 0.3}, "B": {"Vzz_1e21_V_per_m2": 0.59, "asymmetry": 0.09, "Vzz_axis": "towards a neighbouring B", "isotope": "11B", "quadrupole_coupling_size_MHz": 0.581, "highest_NQR_line_MHz": 0.291}}}, "structure": {"cell": {"a": 4.201, "b": 4.202, "c": 4.217, "alpha": 105.68, "beta": 118.25, "gamma": 104.37}, "sites": [["Mn", "2i", 0.1569, 0.4845, 0.3318], ["Fe", "2i", 0.3253, 0.1658, 0.8471], ["B", "2i", 0.2809, 0.994, 0.2807]], "relaxed_in": "r²SCAN", "starting_structure": "a calculated one from the Materials Project"}, "ground_state": {"method": "r²SCAN", "program": "dft", "energy_above_hull_meV_per_atom": 88, "magnetic_order": "antiferromagnetic"}, "notes_on_the_results": {"notes": ["By Löwdin's projections, B's p orbital along the axis of Vzz holds 0.84 electrons, and the two across it 1.04 each on average. These counts move charge from anions to cations, so they compare only between sites with like neighbours, and to about 0.03 electron. In our tests an imbalance of under 0.2 electron followed the gradient poorly.", "At Mn and Fe, a coarser mesh of k-points may change the gradient by up to a quarter, or by 0.04 × 10²¹ V/m² where it is small.", "Where the asymmetry is near 1, Vzz's sign and axis say little.", "The remaining notes are on the crystal's structure and ground state.", "The crystal's relaxation began in space group Fmmm with 6 atoms in the primitive cell, and didn't keep that symmetry.", "Against the structure on which the magnetic orders were first compared, the lowest one's relaxation strains the crystal by up to 1.8% and shifts atoms by up to 0.15 Å."]}, "run_times": {"this_property": ["r²SCAN single point with electric field gradients, 2 runs (12 atoms, spin-polarised): 2.0 min (840 k-points) and 3.0 min (1,680 k-points) on 16 vCPUs.", "r²SCAN single point (12 atoms, 840 k-points, spin-polarised): 3.4 min on 16 vCPUs (Intel Xeon).", "Together these used 2.2 vCPU-hours."]}}